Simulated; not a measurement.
{"formula": "NaAg3S2", "space_group": "Fd-3m", "property": "lattice thermal conductivity", "of": {"temperature_K": 600}, "method": {"name": "the phonons' Boltzmann equation with three-phonon, four-phonon and isotope scattering, and wave-like tunnelling between branches, on forces from r²SCAN", "program": "The DFT code, phono3py 4.13 and FourPhonon 1.3, with our own scripts for the force constants", "known_error": "In our tests near 300 K, some in PBEsol, crystals that were too anharmonic for this method or had imaginary modes came out at 0.3 to 4 times the measured value."}, "notes": ["Wavevectors q are in the reciprocal axes of the conventional cell.", "The remaining notes are on the crystal's structure and ground state.", "r²SCAN puts Cu's and Ag's filled d levels too high, so such a compound's gap is typically 0.6 to 1.1 eV too narrow, and can close."], "caution": "Some of these results are doubtful; see the notes after them.", "structure": {"origin_choice": 2, "cell": {"a": 12.407}, "sites": [["Na", "16c", 0, 0, 0], ["Ag", "48f", 0.4534, 0.125, 0.125], ["S", "32e", 0.2359, 0.2359, 0.2359]], "relaxed_in": "r²SCAN", "starting_structure": "a measured one from the Crystallography Open Database"}, "values": {"conductivity_W_per_m_K": null}, "ground_state": {"method": "r²SCAN", "program": "dft", "energy_above_hull_meV_per_atom": 0, "magnetic_order": "none"}, "notes_on_the_results": {"notes": ["The conductivity isn't settled, since in displacements as large as thermal motion's at 600 K the cubic forces are 41.5% of the harmonic ones, and we trust force constants of the lattice at rest only up to 30%. The fitted force constants give no imaginary phonon.", "Its phonons' widths are on average 89.5% of their frequencies, counting none as over 100%, where we trust this perturbation theory only up to 8%. The solution itself came to 0.21 W/(m K), as a mean over directions. That and the figures below may be far off, and count as no values. In our tests, crystals that were too anharmonic mostly came out at 0.4 to 0.9 times their measured conductivities, but CuI at 4 times. The force constants were fitted to the forces in 32 randomly displaced supercells, with Born charges found by perturbation theory with r²SCAN.", "The heat capacity is 2.06 MJ/(m³ K). In displacements as large as classical thermal motion's, the cubic forces are 41% of the harmonic ones. The strongest bonds set that figure, which says little of a loosely held atom. Over all the modes, most of which carry little heat, the phonons' widths are on average 89.5% of their frequencies. Four-phonon collisions make 51% of the scattering of those that carry the heat.", "Half of the heat is carried by phonons below 164 cm⁻¹, and nine tenths below 222, in a spectrum that reaches 308 and whose widest gap runs from 247 to 278. Half is carried by free paths of over 0.05 nm, in modes that hold 5.4% of the heat capacity. Half is carried by phonons that are faster than 1.1 km/s, and half by those that live longer than 0.04 ps. These medians follow whichever modes still carry the heat, so more scattering can raise them.", "By frequency, 29% of the heat is carried below 125 cm⁻¹, and from there, in steps of 25 cm⁻¹, the shares are 10, 18, 23, 12 and 6%, with 2% above 250. By branch, counted from the lowest at each wavevector, the first 6 carry 0, 0, 0, 0, 0 and 0%, and the other 66 together 100%.", "These are the 8 modes with the largest shares of the heat on this mesh of 343 wavevectors, each with its number of equivalent wavevectors, its frequency, speed and lifetime, and their joint share: branch 37 at q = (6/7, 2/7, 0), ×24, 120 cm⁻¹, 1.6 km/s, 0.10 ps, 2.8%; branch 37 at q = (5/7, 1/7, 1/7), ×24, 114 cm⁻¹, 1.3 km/s, 0.14 ps, 2.5%; branch 50 at q = (4/7, 2/7, 0), ×24, 177 cm⁻¹, 2.2 km/s, 0.04 ps, 1.9%; branch 57 at q = (5/7, 3/7, 1/7), ×48, 222 cm⁻¹, 1.6 km/s, 0.03 ps, 1.7%; branch 53 at q = (6/7, 2/7, 0), ×24, 195 cm⁻¹, 1.9 km/s, 0.04 ps, 1.7%; branch 47 at q = (3/7, 1/7, 1/7), ×24, 162 cm⁻¹, 1.6 km/s, 0.06 ps, 1.6%; branch 40 at q = (6/7, 2/7, 0), ×24, 132 cm⁻¹, 1.4 km/s, 0.07 ps, 1.6%; branch 50 at q = (5/7, 1/7, 1/7), ×24, 186 cm⁻¹, 2.4 km/s, 0.03 ps, 1.6%. The modes nearest Γ also stand for the longer waves that the mesh misses, so their shares, and those of the lowest frequencies, depend on the mesh. The four-phonon rates are sampled at random, so the lifetime and share of a mode that is scattered mostly that way can be far off.", "It would be 5% higher without four-phonon scattering, the same with one isotope of each element, and the same by relaxation times. Tunnelling between modes gives 97% of it, or 0.21 W/(m K), which is left out of the shares of the heat above. In grains of 100 nm, whose walls scatter every phonon, it is 0.21 W/(m K), or 100% as much. That includes 0.21 W/(m K) of tunnelling, which was calculated again with the walls' scattering added to the modes' widths. Of the heat in those grains, tunnelling aside, half is carried below 164 cm⁻¹ and nine tenths below 222, and the lowest three branches carry 0%. Tunnelling isn't calculated again for the mean values without four-phonon scattering and with one isotope of each element, but is held at 0.21 W/(m K).", "By the fitted force constants, the lowest optical mode at Γ is 11 cm⁻¹, with 99% of its kinetic energy on Ag; and the lowest mode of the waves that double the cell, at L, is 8 cm⁻¹, moving the atoms mostly across the wavevector, with 98% of its kinetic energy on Ag. Under 40 cm⁻¹ the fit can be off by tens of cm⁻¹, and can hide a weak instability. A mode can be low because its atoms are heavy, so these shares needn't show which atom is held most loosely.", "At 600 K its phonons are strongly damped. Heat then also shifts their frequencies, which is left out, and can change the value by a third or more.", "In its harmonic spectrum, by frozen waves, a mode at Γ or on the zone's boundary is too soft, beside the calculation's noise, to be sure of its frequency or that it's real.", "The remaining notes are on the crystal's structure and ground state.", "Learned potentials relaxed some other structures of this formula and put them higher, and DFT didn't calculate them, so one may still be lower."]}, "run_times": {"this_property": ["Drawing of randomly displaced supercells: 2 s on 4 vCPUs (AMD EPYC).", "r²SCAN single point, 36 runs: from 15 s (72 atoms, 4 k-points) to 98 s (120 atoms, 9 k-points) on 16 vCPUs (AMD EPYC), summing to 24 min.", "r²SCAN DFPT permittivity and Born charges with their ground state (24 atoms, 4×4×4 k-mesh, further k-points of its own for the field's response): 55 s on 16 vCPUs (AMD EPYC).", "phono3py and FourPhonon, phonon Boltzmann transport with three-phonon scattering and randomly sampled four-phonon processes, after a fit of force constants to given forces (24 atoms, 343 three-phonon q-points): 98 s on 16 vCPUs (AMD EPYC).", "Together these used 7.1 vCPU-hours."]}}